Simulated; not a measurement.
{"formula": "Na2Cd3O4", "space_group": "C2/m", "property": "band gap", "method": {"name": "HSE06, without phonons or spin–orbit coupling, but for the values that name the coupling", "program": "dft", "known_error": "In our tests on 31 oxides and halides of Zn, Cd, Ga, In, Ge, Sn or Sb, HSE06's gap was nearly always narrower than the measured one, by 0.55 eV on average."}, "notes": ["Coordinates of k are in the reciprocal axes of the conventional cell."], "values": {"band_gap_eV": 1.18, "gap_type": "indirect", "valence_top_at": "zone-boundary point k = (1, 0, 0)", "conduction_bottom_at": "Γ", "least_direct_gap_eV": 1.26, "least_direct_gap_at": "Γ", "band_gap_with_spin_orbit_eV": 1.18}, "structure": {"cell": {"a": 11.142, "b": 3.317, "c": 8.317, "beta": 122.06}, "sites": [["Na", "4i", 0.3741, 0, 0.6176], ["Cd", "2a", 0, 0, 0], ["Cd", "4i", 0.2008, 0, 0.8116], ["O", "4i", 0.2228, 0, 0.2934], ["O", "4i", 0.4086, 0, 0.1136]], "relaxed_in": "r²SCAN", "starting_structure": "a calculated one from the Alexandria database"}, "ground_state": {"method": "r²SCAN", "program": "dft", "energy_above_hull_meV_per_atom": 22, "band_gap_eV": 0.39, "magnetic_order": "none"}, "notes_on_the_results": {"notes": ["Spin–orbit coupling doesn't change the gap in r²SCAN on this structure, and so is taken not to change HSE06's."]}, "run_times": {"this_property": ["HSE06 single point with band energies (9 atoms, 108 k-points, bands at 5 k-points): 16 s on 16 vCPUs (Intel Xeon).", "r²SCAN+SOC single point with band energies (9 atoms, 108 k-points, with a search for the band edges over many further k-points): 12 s on 16 vCPUs (Intel Xeon).", "Together these used 7.5 vCPU-minutes.", "Of these, the runs added for a study of the band edges with spin–orbit coupling (methods run: r²SCAN+SOC) used 3.2 vCPU-minutes.", "A calculation may also rest on runs that weren't added for it."]}}